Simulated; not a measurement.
{"formula": "Y12Zn6Sn", "space_group": "Im-3", "property": "Mössbauer parameters", "of": {"nucleus": "119Sn"}, "method": {"name": "r²SCAN", "program": "dft", "known_error": "In our tests its isomer shifts missed 27 measured ones by 0.12 mm/s on average, and its splittings were typically a quarter off, and too large for tin(II)."}, "notes": ["The parameters are for atoms at rest. Velocities are for the γ ray of 23.87 keV.", "The isomer shift is against CaSnO₃ or SnO₂, from the density at the nucleus by a straight line that is fitted to the measured shifts of 27 sites. How well it ranks similar crystals hasn't been tested.", "The values leave out spin–orbit coupling."], "values": {"sites": {"Sn": {"isomer_shift_mm_per_s": 1.64, "quadrupole_splitting_mm_per_s": 0}}}, "structure": {"cell": {"a": 10.03}, "sites": [["Y", "24g", 0, 0.1912, 0.2941], ["Zn", "12e", 0.1217, 0, 0.5], ["Sn", "2a", 0, 0, 0]], "relaxed_in": "r²SCAN", "starting_structure": "a calculated one from the Alexandria database"}, "ground_state": {"method": "r²SCAN", "program": "dft", "energy_above_hull_meV_per_atom": 77, "magnetic_order": "none"}, "notes_on_the_results": {"notes": ["By Löwdin's projections, Sn's valence shell holds 1.41 s and 3.49 p electrons. These counts move charge from anions to cations, so they compare only between sites with like neighbours, and to about 0.03 electron. In a few test crystals an s electron was worth about +3.6 mm/s of shift, and a p electron −0.4."]}, "run_times": {"this_property": ["r²SCAN single point with electric field gradients, 2 runs (19 atoms): 8 s (6×6×6 k-mesh) and 12 s (8×8×8 k-mesh) on 16 vCPUs (AMD EPYC).", "r²SCAN single point (19 atoms, 6×6×6 k-mesh): 18 s on 16 vCPUs (Intel Xeon).", "Together these used 10 vCPU-minutes."]}}